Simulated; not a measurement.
{"formula": "LiPuOSe", "space_group": "P4/nmm", "property": "Bader charges", "method": {"name": "r²SCAN, with Bader's analysis of the density", "program": "our DFT code", "known_error": "In our tests on over 100 crystals, our DFT code's and VASP's mean charges of an element differed by 0.01 e in the median, and by about 0.3 e at most, in perchlorates, where our DFT code's match a calculation with all the electrons."}, "notes": ["A Bader charge is not an oxidation state: in a salt it's usually smaller, and in an alloy it also counts how the atoms share the space.", "Our own script averages the atoms' charges, and gives any maximum of the density on a bond between two like atoms of a non-metal or metalloid to those atoms.", "The values leave out spin–orbit coupling.", "The remaining notes are on the crystal's structure and ground state.", "A partly filled 5f shell has several states in r²SCAN, and a calculation can end in one that is up to 0.1 eV per atom above the lowest, with another gap and another ranking of the magnetic orders.", "r²SCAN puts the filled 5f levels of plutonium too high and the empty ones too low, so the real gap may be much wider than r²SCAN's.", "r²SCAN can choose the wrong magnetic order, or give one to a crystal that really has none."], "caution": "The crystal's structure or ground state is in some doubt; see the notes after the results.", "values": {"mean_charges_e": {"Li": 0.87, "Pu": 2.0, "O": -1.32, "Se": -1.55}, "mean_basin_volumes_Å3": {"Li": 3.5, "Pu": 19.6, "O": 12.1, "Se": 36.2}}, "structure": {"origin_choice": 2, "cell": {"a": 3.985, "c": 8.991}, "sites": [["Li", "2a", 0.75, 0.25, 0], ["Pu", "2c", 0.25, 0.25, 0.3654], ["O", "2b", 0.75, 0.25, 0.5], ["Se", "2c", 0.25, 0.25, 0.8248]], "relaxed_in": "r²SCAN", "starting_structure": "a calculated one from the Alexandria database"}, "ground_state": {"method": "r²SCAN", "program": "our DFT code", "energy_above_hull_meV_per_atom": 2, "magnetic_order": "ferromagnetic", "kind_of_order_is_decided_in_this_method": false}, "notes_on_the_results": {"notes": ["The remaining notes are on the crystal's structure and ground state.", "The ground state's moments on plutonium are the spins alone, without the orbital moments that spin–orbit coupling brings. The real moments on plutonium, and their order, may be quite different, or they may vanish.", "The magnetic order is undecided, since an order that lay near or below parallel spins in rougher runs has no final run on this structure.", "The ground state's band edges weren't searched for again with spin–orbit coupling, so its gap with that may be too wide."]}, "run_times": {"this_property": ["Our DFT code, r²SCAN single point with Bader charges (32 atoms, 64 k-points, spin-polarised): 4.6 min on 16 vCPUs (Intel Xeon)."]}}